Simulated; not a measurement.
{"formula": "CrNi4", "space_group": "Immm", "property": "a calculation that gave no result", "of": {"calculation": "the spins' linear response", "settings": {"transition": "Néel", "functional": "r2SCAN"}}, "method": {"name": "the spins' linear response, for the crystal as relaxed in r²SCAN", "program": "dft"}, "notes": ["The remaining notes are on the crystal's structure and ground state.", "r²SCAN puts the magnetic metals Cr, Fe and Co too low in energy beside many of their compounds, so one that has been made can seem unstable, most of all where that element is among its competing phases.", "r²SCAN can give a metal moments that are too large, or that the real one lacks, and can choose the wrong order."], "caution": "The crystal's structure or ground state is in some doubt; see the notes after the results.", "structure": {"cell": {"a": 2.477, "b": 3.529, "c": 12.413}, "sites": [["Cr", "2a", 0, 0, 0], ["Ni", "4i", 0, 0, 0.2009], ["Ni", "4i", 0, 0, 0.3977]], "relaxed_in": "r²SCAN", "starting_structure": "a calculated one from the Alexandria database"}, "ground_state": {"method": "r²SCAN", "program": "dft", "energy_above_hull_meV_per_atom": 55, "magnetic_order": "antiferromagnetic"}, "notes_on_the_results": {"notes": ["The calculation in r²SCAN gave no ordering temperature. The response couldn't be completed, as happens where a moment dies on the finer mesh or the state is unstable, so there are no values.", "The remaining notes are on the crystal's structure and ground state.", "Another structure of this formula, one built by analogy with a form of WNi₄, in space group I4/m, lies 10 meV per atom below the crystal."]}, "run_times": {"this_calculation": ["r²SCAN single point (10 atoms, 162 k-points, spin-polarised, light settings): 18 s on 4 vCPUs (Intel Xeon).", "r²SCAN single point with exchange couplings, stopped by an error (10 atoms, 800 k-points, spin-polarised): 7.5 min on 16 vCPUs (Intel Xeon).", "Together these used 2.0 vCPU-hours."]}}